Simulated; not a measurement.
{"formula": "ZrCo2", "space_group": "Fd-3m", "property": "an error bar on a formation energy", "method": {"name": "BEEF-vdW's ensemble, starting from the crystal as relaxed in r²SCAN", "program": "VASP 6.6.1", "settings": {"compare": "elements"}, "run_in": "BEEF-vdW", "as_run": ["Energies in BEEF-vdW, by VASP. Each spread is one standard deviation over its ensemble of functionals, with the structures and densities held.", "The crystal was relaxed again in BEEF-vdW, from its ground state's magnetic order, and its volume grew by 0.3%."], "by_quantity": ["formation energy: BEEF-vdW, with its ensemble's spread"], "in_general": "The crystal, its elements and competing phases are relaxed in BEEF-vdW, which has an ensemble of variants (Wellendorff et al., 2012). All variants are GGAs with the same dispersion, so their spread misses shared errors. Of our 124 nonmagnetic compounds, 65% had a measured enthalpy within one spread. BEEF-vdW's formation enthalpies averaged 0.18 eV per atom too shallow for insulators, 0.12 for carbides, nitrides and borides, and about right for intermetallics. VASP gives the energies, their parts, forces and stresses, and ASE makes the ensemble's members from the parts. Our own scripts step the structures to their minima, take differences between phases, and work out the members' spread and shares."}, "notes": ["Energies in BEEF-vdW, by VASP. Each spread is one standard deviation over its ensemble of functionals, with the structures and densities held.", "It wasn't set against any competing phase.", "All the ensemble's functionals are GGAs, so its spread leaves out what a U or exact exchange would do to d or f electrons with moments. Our 124 test compounds had no moments."], "structure": {"origin_choice": 2, "cell": {"a": 6.946}, "sites": [["Zr", "8a", 0.125, 0.125, 0.125], ["Co", "16d", 0.5, 0.5, 0.5]], "relaxed_in": "r²SCAN", "starting_structure": "a measured one from the Crystallography Open Database"}, "values": {"formation_energy_in_BEEF-vdW_in_eV_per_atom": -0.286, "spread_of_the_formation_energy_over_BEEF-vdW's_ensemble_in_eV_per_atom": 0.043}, "notes_on_the_results": {"notes": ["The crystal was relaxed again in BEEF-vdW, from its ground state's magnetic order, and its volume grew by 0.3%.", "Formation energy: −0.286 eV per atom, with a spread of 0.043, from hcp Zr (space group P6_3/mmc) and ferromagnetic hcp Co (space group P6_3/mmc)."], "on_the_method": {"uncertainty_of_the_calculation": {"formation energy": "0.04 eV per atom"}}}, "run_times": {"this_calculation": ["VASP, BEEF-vdW single point, 2 runs (6 atoms, spin-polarised): 39 s (4×4×4 k-mesh, light settings) and 92 s (8×8×8 k-mesh) on 16 vCPUs (AMD EPYC).", "The learned potential PET-OMat, finite-difference Hessian to precondition DFT's relaxation (6 atoms): 9 s on 4 vCPUs (AMD EPYC).", "VASP, BEEF-vdW relaxation (6 atoms, 6×6×6 k-mesh, spin-polarised, 3 steps): 4.5 min on 16 vCPUs (AMD EPYC).", "VASP, BEEF-vdW single point with its error ensemble, 3 runs: from 27 s (2 atoms, 3,179 k-points) to 1.9 min (6 atoms, 8×8×8 k-mesh, spin-polarised) on 16 vCPUs (AMD EPYC), summing to 3.4 min.", "Together these used 2.7 vCPU-hours."]}}